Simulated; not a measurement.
{"formula": "K2CoBr4", "space_group": "P2_1/m", "property": "lattice thermal conductivity", "of": {"temperature_K": 300}, "method": {"name": "harmonic phonons by finite displacements in r²SCAN+U+rVV10", "program": "Our DFT code for the forces and phonopy 4.13 for the interpolation, with our own scripts for the force constants and sums", "known_error": "In our tests of r²SCAN, 11 of 136 crystals with a measured structure had an imaginary mode, and in 7 crystals whose lowest mode was at 20i to 73i cm⁻¹, VASP's lay within 9 cm⁻¹ of it."}, "notes": ["Its magnetic state has less symmetry than its space group, as has any distortion that comes with it, which can split modes, and where it makes two kinds of one named point, the softer is listed.", "The remaining notes are on the crystal's structure and ground state.", "In our tests on five chlorides and bromides, the gap in r²SCAN with a U was up to 1.5 eV too narrow.", "r²SCAN+U+rVV10 can choose the wrong magnetic order, or give one to a crystal that really has none."], "values": {"conductivity_W_per_m_K": null}, "structure": {"cell": {"a": 7.205, "b": 7.317, "c": 8.978, "beta": 108.64}, "sites": [["K", "2e", 0.2162, 0.25, 0.0507], ["K", "2e", 0.272, 0.25, 0.5712], ["Co", "2e", 0.7806, 0.25, 0.2033], ["Br", "2e", 0.5819, 0.25, 0.374], ["Br", "2e", 0.6003, 0.25, 0.9255], ["Br", "4f", -0.0044, 0.4955, 0.7363]], "relaxed_in": "r²SCAN+U+rVV10 (U = 2.3 eV on Co)", "starting_structure": "a calculated one from the Alexandria database"}, "ground_state": {"method": "r²SCAN+U+rVV10", "program": "our DFT code", "energy_above_hull_meV_per_atom": 0, "magnetic_order": "antiferromagnetic"}, "notes_on_the_results": {"notes": ["No conductivity was calculated, since the Boltzmann equation needs every phonon to be real.", "There are imaginary modes at 3 of the 8 wavevectors that were calculated. The lowest calculated mode is 22i cm⁻¹ at Γ. It has 71% of its kinetic energy on Br and 28% on K. So the crystal would probably distort at 0 K, unless zero-point motion prevents it. Heat can make such a structure stable, which harmonic phonons can't show."]}, "run_times": {"this_property": ["Our DFT code, r²SCAN+U+rVV10 single point, 190 runs (spin-polarised): from 41 s (28 atoms, 32 k-points) to 5.5 min (56 atoms, 16 k-points) on 16 vCPUs (Intel Xeon), summing to 5.4 h.", "Our DFT code, PBEsol+U single point, 3 runs (28 atoms, spin-polarised): from 12 s (12 k-points) to 82 s (45 k-points) on 16 vCPUs (Intel Xeon), summing to 1.8 min.", "Our DFT code, PBEsol+U search for the lowest filling of the orbitals (28 atoms, 3 k-points, spin-polarised, light settings): 1.7 min on 4 vCPUs (Intel Xeon).", "Our DFT code, PBEsol+U relaxation (28 atoms, 12 k-points, spin-polarised, 5 steps): 21 s on 16 vCPUs (Intel Xeon).", "Our DFT code, PBEsol+U single point with band energies, 2 runs (28 atoms, 45 k-points, spin-polarised): 88 s (bands at 45 k-points) and 1.7 min (bands at 84 k-points) on 16 vCPUs (Intel Xeon).", "Our DFT code, PBEsol+U DFPT permittivity and Born charges with their ground state (28 atoms, 18 k-points, further k-points of its own for the field's response, spin-polarised): 6.8 min on 16 vCPUs (Intel Xeon).", "phonopy, phonon spectrum and thermal properties from given force constants (14 atoms): 4 s on 4 vCPUs (AMD EPYC).", "phonopy, phonon density of states from given force constants (14 atoms): 2 s on 4 vCPUs (AMD EPYC).", "Together these used 89 vCPU-hours."]}}